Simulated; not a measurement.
{"formula": "K2Cr2O7", "space_group": "P-1", "property": "Bader charges", "method": {"name": "r²SCAN, with Bader's analysis of the density", "program": "our DFT code", "known_error": "In our tests on over 100 crystals, our DFT code's and VASP's mean charges of an element differed by 0.01 e in the median, and by about 0.3 e at most, in perchlorates, where our DFT code's match a calculation with all the electrons."}, "notes": ["Sites are numbered by element in the order of the structure's list, and are given only where an element's atoms differ by 0.05 e or more.", "A Bader charge is not an oxidation state: in a salt it's usually smaller, and in an alloy it also counts how the atoms share the space.", "Our own script averages the atoms' charges, and gives any maximum of the density on a bond between two like atoms of a non-metal or metalloid to those atoms.", "The remaining notes are on the crystal's structure and ground state.", "In a chromate or an alkali metal's vanadate, the gap in r²SCAN can be too wide, as four were by 15 to 23% in our tests."], "structure": {"cell": {"a": 7.376, "b": 7.397, "c": 13.388, "alpha": 94.68, "beta": 98.27, "gamma": 90.5}, "sites": [["K", "2i", 0.1222, 0.1474, 0.14], ["K", "2i", 0.2575, 0.2577, 0.8464], ["K", "2i", 0.296, 0.8357, 0.6409], ["K", "2i", 0.3374, 0.581, 0.341], ["Cr", "2i", 0.1874, 0.069, 0.3891], ["Cr", "2i", 0.1914, 0.3421, 0.583], ["Cr", "2i", 0.1997, 0.6801, 0.0868], ["Cr", "2i", 0.3994, 0.7236, 0.8954], ["O", "2i", 0.0271, 0.9828, 0.3037], ["O", "2i", 0.043, 0.4317, 0.6469], ["O", "2i", 0.0297, 0.8086, 0.0533], ["O", "2i", 0.0787, 0.2038, 0.4772], ["O", "2i", 0.1303, 0.5143, 0.1428], ["O", "2i", 0.2658, 0.8804, 0.8532], ["O", "2i", 0.2905, 0.5955, 0.977], ["O", "2i", 0.302, 0.9132, 0.4442], ["O", "2i", 0.3116, 0.4978, 0.544], ["O", "2i", 0.3206, 0.1963, 0.3374], ["O", "2i", 0.3273, 0.2168, 0.6517], ["O", "2i", 0.3534, 0.7979, 0.1621], ["O", "2i", 0.4134, 0.1894, 0.0436], ["O", "2i", 0.4391, 0.5864, 0.8016]], "relaxed_in": "r²SCAN", "starting_structure": "a measured one from the Crystallography Open Database"}, "values": {"mean_charges_e": {"K": 0.9, "Cr": 2.18, "O": -0.88}, "charges_of_unlike_sites_e": {"O1": -0.86, "O2": -0.82, "O3": -0.88, "O4": -1.03, "O5": -0.85, "O6": -0.87, "O7": -1.03, "O8": -0.83, "O9": -0.87, "O10": -0.88, "O11": -0.86, "O12": -0.83, "O13": -0.82, "O14": -0.86}, "mean_basin_volumes_Å3": {"K": 19.4, "Cr": 7.3, "O": 18.0}}, "ground_state": {"method": "r²SCAN", "program": "our DFT code", "energy_above_hull_meV_per_atom": 0, "magnetic_order": "none"}, "run_times": {"this_property": ["Our DFT code, r²SCAN single point with Bader charges (44 atoms, 60 k-points): 40 s on 16 vCPUs (AMD EPYC)."]}}